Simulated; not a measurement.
{"series": "Reduction of Cu(II) with n × pyrazole, at a net charge of +2, to Cu(I), with no proton", "what_changes": "the number of ligands, n", "about": "These values are gathered from the members' own records, and the series may have further members that aren't given here. A pair of members is compared in the methods that have both. The methods disagree on it if two put it in opposite orders, each by more than any stated margin, and it's otherwise too close to tell if one is within that margin. Signs are counted likewise. A percentage is null where the mean size is within the margin. Agreement between methods doesn't show that they're right.", "quantities": [{"quantity": "standard potential against the hydrogen electrode, in V, with 12 outer waters", "methods_and_checks": ["Single points in def2-TZVPD and SMD water, with any CCSD(T) in a local approximation (DLPNO) and near its basis limit, on B3LYP-D4's structures and vibrations of the lowest forms that a learned potential proposed, at 25 °C. Any CCSD(T) has ωB97M-V's outer waters. All methods share their arrangements, which scatter by about 6 kJ/mol a solute, so small differences between members may be chance. Against 76 potentials that were measured, or follow from measured constants, ωB97M-V's values with 12 outer waters were 0.20 V off on average (34% of their mean size), with a mean error of +0.12. The other methods' average misses were: PBE0-D3(BJ) 0.19, r²SCAN-D4 0.31, CCSD(T) 0.08 (on 12). Between like-charged cases that differ only in the ion or the ligand, the 104 changes were off by 35% of their measured mean size, and 96% of the 83 of 0.2 V or more had the right sign. Within one oxidation state, the 46 changes were off by 14% of their measured mean size, and 100% of the 35 of 0.2 V or more had the right sign. The check of ωB97M-V, whose marks were 0.3 V, 50% and 85%, was passed."], "members": [{"member": "n = 1", "note": "[Cu(C₃H₄N₂)(H₂O)₅]²⁺ + e⁻ ⇌ [Cu(C₃H₄N₂)(H₂O)₃]⁺ + 2 H₂O.", "ωB97M-V": 0.38, "PBE0-D3(BJ)": 0.58, "r²SCAN-D4": 0.32}, {"member": "n = 2", "note": "[Cu(C₃H₄N₂)₂(H₂O)₄]²⁺ + e⁻ ⇌ [Cu(C₃H₄N₂)₂]⁺ + 4 H₂O.", "ωB97M-V": 0.15, "PBE0-D3(BJ)": 0.41, "r²SCAN-D4": 0.18}], "agreement": {"margin": 0.05, "all methods": {"on_each_member's_sign": {"agree": 2, "disagree": 0}, "on_each_pair's_order": {"agree": 1, "disagree": 0}}, "PBE0-D3(BJ) against ωB97M-V": {"on_each_member's_sign": {"agree": 2, "disagree": 0}, "on_each_pair's_order": {"agree": 1, "disagree": 0}, "mean_difference": 0.23, "mean_absolute_difference_as_percent_of_the_mean_size": 86.8, "mean_absolute_difference_in_changes_between_members_as_percent_of_their_mean_size": 26.1}, "r²SCAN-D4 against ωB97M-V": {"on_each_member's_sign": {"agree": 2, "disagree": 0}, "on_each_pair's_order": {"agree": 1, "disagree": 0}, "mean_difference": -0.015, "mean_absolute_difference_as_percent_of_the_mean_size": 17.0, "mean_absolute_difference_in_changes_between_members_as_percent_of_their_mean_size": 39.1}}}, {"quantity": "standard potential against the hydrogen electrode, in V, with no outer waters", "methods_and_checks": ["Single points in def2-TZVPD and SMD water, with any CCSD(T) in a local approximation (DLPNO) and near its basis limit, on B3LYP-D4's structures and vibrations of the lowest forms that a learned potential proposed, at 25 °C. Each species' form was chosen by ωB97M-V, allowing for outer waters, and so needn't be its lowest without them, or in another method. Against 76 potentials that were measured, or follow from measured constants, ωB97M-V's values with no outer waters were 0.47 V off on average (83% of their mean size), with a mean error of +0.43. The other methods' average misses were: PBE0-D3(BJ) 0.36, r²SCAN-D4 0.27, LC-ωPBE-D3(BJ) 0.44, CCSD(T) 0.29 (on 12). Between like-charged cases that differ only in the ion or the ligand, the 104 changes were off by 29% of their measured mean size, and 99% of the 83 of 0.2 V or more had the right sign. Within one oxidation state, the 46 changes were off by 18% of their measured mean size, and 100% of the 35 of 0.2 V or more had the right sign. The check of ωB97M-V, whose marks were 0.3 V, 50% and 85%, was missed."], "members": [{"member": "n = 1", "note": "[Cu(C₃H₄N₂)(H₂O)₅]²⁺ + e⁻ ⇌ [Cu(C₃H₄N₂)(H₂O)₃]⁺ + 2 H₂O.", "ωB97M-V": 0.76, "PBE0-D3(BJ)": 0.6, "r²SCAN-D4": 0.46, "LC-ωPBE-D3(BJ)": 0.82}, {"member": "n = 2", "note": "[Cu(C₃H₄N₂)₂(H₂O)₄]²⁺ + e⁻ ⇌ [Cu(C₃H₄N₂)₂]⁺ + 4 H₂O.", "ωB97M-V": 0.91, "PBE0-D3(BJ)": 0.79, "r²SCAN-D4": 0.6, "LC-ωPBE-D3(BJ)": 1.02}], "agreement": {"margin": 0.05, "all methods": {"on_each_member's_sign": {"agree": 2, "disagree": 0}, "on_each_pair's_order": {"agree": 1, "disagree": 0}}, "PBE0-D3(BJ) against ωB97M-V": {"on_each_member's_sign": {"agree": 2, "disagree": 0}, "on_each_pair's_order": {"agree": 1, "disagree": 0}, "mean_difference": -0.14, "mean_absolute_difference_as_percent_of_the_mean_size": 16.8, "mean_absolute_difference_in_changes_between_members_as_percent_of_their_mean_size": 26.7}, "r²SCAN-D4 against ωB97M-V": {"on_each_member's_sign": {"agree": 2, "disagree": 0}, "on_each_pair's_order": {"agree": 1, "disagree": 0}, "mean_difference": -0.305, "mean_absolute_difference_as_percent_of_the_mean_size": 36.5, "mean_absolute_difference_in_changes_between_members_as_percent_of_their_mean_size": 6.7}, "LC-ωPBE-D3(BJ) against ωB97M-V": {"on_each_member's_sign": {"agree": 2, "disagree": 0}, "on_each_pair's_order": {"agree": 1, "disagree": 0}, "mean_difference": 0.085, "mean_absolute_difference_as_percent_of_the_mean_size": 10.2, "mean_absolute_difference_in_changes_between_members_as_percent_of_their_mean_size": 33.3}}}]}